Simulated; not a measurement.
{"formula": "CsH2PO4", "space_group": "P2_1", "property": "electric field gradients and quadrupole couplings", "method": {"name": "r²SCAN", "program": "dft", "known_error": "In our tests on 74 crystals, 83 quadrupole couplings of various elements lay typically 10% from the measured ones, and within 25% four times in five, though small ones can be far off."}, "notes": ["The gradients are for atoms at rest. Vzz is the tensor's principal value of largest size. A coupling is the size of eQVzz/h, for the isotope's tabulated quadrupole moment Q (Stone, IAEA, INDC(NDS)-0833, 2021). A site's number counts its element's sites in the structure's order.", "Our tests had no ²H. Where water or a CH₃, NH₃ or NH₄ group turns, a measured coupling is an average, and can be far smaller.", "The remaining notes are on the crystal's structure and ground state.", "The gap in r²SCAN is typically 20 to 30% too narrow, by our tests."], "caution": "Some of these results are doubtful; see the notes after them.", "structure": {"cell": {"a": 4.917, "b": 6.312, "c": 7.988, "beta": 108.83}, "sites": [["Cs", "2a", 0.0235, 0, 0.2648], ["H", "2a", 0.1771, 0.4931, 0.3542], ["H", "2a", 0.5146, 0.2337, -0.0284], ["P", "2a", 0.4719, 0.9871, 0.7622], ["O", "2a", 0.1515, 0.9944, 0.6761], ["O", "2a", 0.3923, 0.4956, 0.392], ["O", "2a", 0.4135, 0.2964, 0.1211], ["O", "2a", 0.413, 0.6988, 0.1323]], "relaxed_in": "r²SCAN", "starting_structure": "a measured one, of the deuterated compound, from the Crystallography Open Database"}, "values": {"sites": {"Cs": {"Vzz_1e21_V_per_m2": -1.01, "asymmetry": 0.8, "isotope": "133Cs", "quadrupole_coupling_size_MHz": 0.084, "highest_NQR_line_MHz": 0.017}, "H1": {"Vzz_1e21_V_per_m2": 2.61, "asymmetry": 0.1, "isotope": "2H", "quadrupole_coupling_size_MHz": 0.18, "highest_NQR_line_MHz": 0.14}, "H2": {"Vzz_1e21_V_per_m2": 1.94, "asymmetry": 0.11, "isotope": "2H", "quadrupole_coupling_size_MHz": 0.134, "highest_NQR_line_MHz": 0.105}, "P": {"Vzz_1e21_V_per_m2": -3.77, "asymmetry": 0.73}, "O1": {"Vzz_1e21_V_per_m2": 8.85, "asymmetry": 0.14, "Vzz_axis": "towards a neighbouring P", "isotope": "17O", "quadrupole_coupling_size_MHz": 5.48, "highest_NQR_line_MHz": 1.64}, "O2": {"Vzz_1e21_V_per_m2": 11.5, "asymmetry": 0.8, "Vzz_axis": "at 33° to the line to its nearest atom, an H", "isotope": "17O", "quadrupole_coupling_size_MHz": 7.15, "highest_NQR_line_MHz": 1.95}, "O3": {"Vzz_1e21_V_per_m2": 8.24, "asymmetry": 0.3, "Vzz_axis": "towards a neighbouring P", "isotope": "17O", "quadrupole_coupling_size_MHz": 5.1, "highest_NQR_line_MHz": 1.5}, "O4": {"Vzz_1e21_V_per_m2": 11.0, "asymmetry": 0.8, "Vzz_axis": "at 35° to the line to its nearest atom, an H", "isotope": "17O", "quadrupole_coupling_size_MHz": 6.8, "highest_NQR_line_MHz": 1.86}}}, "ground_state": {"method": "r²SCAN", "program": "dft", "energy_above_hull_meV_per_atom": 0, "magnetic_order": "none"}, "notes_on_the_results": {"notes": ["By Löwdin's projections, O1's p orbital along the axis of Vzz holds 1.55 electrons, and the two across it 1.78 each on average; O2's p orbital along the axis of Vzz holds 1.47 electrons, and the two across it 1.79 each on average; O4's p orbital along the axis of Vzz holds 1.48 electrons, and the two across it 1.79 each on average. These counts move charge from anions to cations, so they compare only between sites with like neighbours, and to about 0.03 electron. In our tests such counts followed large changes of a gradient, but not always those of about 10%.", "Where the asymmetry is near 1, Vzz's sign and axis say little."]}, "run_times": {"this_property": ["r²SCAN single point with electric field gradients (16 atoms, 162 k-points): 8 s on 16 vCPUs (AMD EPYC).", "r²SCAN single point (16 atoms, 162 k-points): 10 s on 16 vCPUs (AMD EPYC).", "Together these used 4.8 vCPU-minutes."]}}